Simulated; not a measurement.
{"formula": "Y2Zn2Al", "space_group": "Cmmm", "property": "Bader charges", "method": {"name": "r²SCAN, with Bader's analysis of the density", "program": "our DFT code", "known_error": "In our tests on over 100 crystals, our DFT code's and VASP's mean charges of an element differed by 0.01 e in the median, and by about 0.3 e at most, in perchlorates, where our DFT code's match a calculation with all the electrons."}, "notes": ["A Bader charge is not an oxidation state: in a salt it's usually smaller, and in an alloy it also counts how the atoms share the space.", "Our own script averages the atoms' charges, and gives any maximum of the density on a bond between two like atoms of a non-metal or metalloid to those atoms.", "Electrons between the atoms, as in an electride, count as an atom's unless the density has a maximum there."], "values": {"mean_charges_e": {"Y": 1.5, "Zn": -1.03, "Al": -0.93}, "mean_basin_volumes_Å3": {"Y": 17.1, "Zn": 22.2, "Al": 28.0}}, "structure": {"cell": {"a": 4.351, "b": 13.773, "c": 3.56}, "sites": [["Y", "4i", 0, 0.1213, 0], ["Zn", "4j", 0, 0.2992, 0.5], ["Al", "2c", 0.5, 0, 0.5]], "relaxed_in": "r²SCAN", "starting_structure": "a calculated one from the Alexandria database"}, "ground_state": {"method": "r²SCAN", "program": "our DFT code", "energy_above_hull_meV_per_atom": 35, "magnetic_order": "none"}, "run_times": {"this_property": ["Our DFT code, r²SCAN single point with Bader charges (5 atoms, 864 k-points): 24 s on 4 vCPUs (Intel Xeon)."]}}